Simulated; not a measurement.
{"property": "formation energy and charge levels of a defect in a 2D semiconductor or insulator", "host": "monolayer GeS (puckered)", "formula": "GeS", "defect": "an adatom of Cl", "symbol": "Cl_ad", "series": ["Adatoms on monolayer GeS, with what is put in changing", "Monolayers with Cl as an adatom, with the host changing"], "method": "Plane-wave PAW DFT in our DFT code, on a free-standing monolayer that repeats only in its plane, with no symmetry and no vibrations. r²SCAN+rVV10 made 77 rough relaxations in a cell of 48 sites at one k-point, from different sites, remade bonds, random moves and net spins, and from the lowest neutral shapes among 120 relaxations in the learned potential PET-MAD and in another. r²SCAN+rVV10 relaxed the lowest few at each charge in the main cell of 100 sites at Γ, and HSE06, which has no dispersion here, relaxed the lowest few of those, and each charge's shape at the next. r²SCAN+rVV10 also tried HSE06's lowest. rev-vdW-DF2 relaxed only r²SCAN+rVV10's lowest, or failing that HSE06's. Each of these three functionals has its own lattice, which is held. Forces were brought under 0.025 eV/Å. The charges from −2 to +2 were tried. The screened hybrid is a single point on HSE06's structure. It is r²SCAN with a share of exact exchange that follows the sheet's calculated screening, from 12% at short range to 100% at long range. Spin–orbit coupling is only in the values that name it, which are single points with any moment along the normal. Each listed charge's lowest state in the main cell was tested by our DFT code's search for lower electronic states. A charged cell is corrected to a lone defect by our own form of the dielectric-slab correction (after Komsa and others, Phys. Rev. X 4, 031044), with r²SCAN+rVV10's static polarisabilities and the far atoms' potentials.", "lab_check_and_known_error": "This kind missed its lab check for levels, sites and ionisation energies, and passed it for the type of doping. The levels were measured by tunnelling in Mo and W dichalcogenides on substrates, while these sheets are free, and are themselves uncertain by 0.1 to 0.35 eV. With spin–orbit shifts added, HSE06's one-electron levels missed 21 measured depths by 0.30 eV on average (14% of the gap, against a mark of 10%), mostly by being shallower, and ordered 87% of clearly different pairs rightly. Its charge transition levels missed 12 by 0.29 eV (15%), the screened hybrid's by 0.27 (14%), and both ordered only 55% rightly. HSE06 had the measured type of doping in 24 of 26 cases, and the site, shape or spin in 10 of 14, some of them measured on thicker crystals, and two hosts' ionisation energies missed by 3% on average. Before doubtful measurements were set aside those were 25 of 29, 10 of 15 and, for three hosts, 6%. No formation energy was checked against a measurement. In r²SCAN+rVV10, and mostly in Mo and W dichalcogenides, a cell about twice as large moved formation energies and levels by 0.02 eV on average (under 1% of the mean energy or gap), though a shallow carrier's can move by 0.2. In that functional VASP repeated 49 formation energies to 0.02 eV on average (0.7% of their mean size), and 99 levels to under 0.01 eV (0.3% of the gap). In 59 cases from across this kind, a search with three times the starts found an HSE06 state that was over 0.1 eV lower (4% of a typical gap) at 10 of 195 charges, by up to 0.85 eV, though at none in a Mo or W dichalcogenide.", "definitions": "A defect counts as named while its guests stay near their sites and no other atom leaves its own by most of a bond. Other defects of the same atoms, such as swaps, weren't searched in full. Charge transition levels are thermodynamic, between the lowest shapes and spins found at each charge, and include the weakly screened energy of charging a sheet in vacuum. Of the band gaps, only the screened hybrid's and G₀W₀'s have that energy too, so a level just beyond another method's edge (a negative depth) can be inside a free sheet's gap. The screened hybrid's depths can be a few tenths of an eV too large, as its gap is mostly wider than G₀W₀'s and lacks spin–orbit coupling. A substrate or a dielectric would narrow the gap, and make donors and acceptors shallower. A carrier spreads over the cell if its mean weight on the outer half of the atoms is over 60% of that on all. A charge that is only such a carrier isn't counted, and a method that doesn't hold a charge has no value for its levels. A defect that is positive at mid-gap acts as a donor, and one that is negative as an acceptor, while a neutral one may still be a deep trap. There two charges are given where a level lies within 0.1 eV, and a neutral defect's spread carrier counts as given up. The screening length is 2π times the in-plane polarisability. One-electron levels are Kohn–Sham eigenvalues above that method's valence band, aligned by the far atoms with no charge correction. They're among the ten bands on either side of the last filled one, less those that spread over the cell. Without spin or spin–orbit coupling each holds two electrons. HSE06's solid reservoirs have r²SCAN+rVV10's cells, which are scaled to its own minimum unless they hold layers, chains or molecules. In a limit that is rich in one of the host's elements, the monolayer sets the other's, and no further compound is considered. A method in which the monolayer is unstable against its elements has no such limits. Heights count from the bent sheet, and nearest atoms are in Å from the defect's middle, with z along the normal. Moments are Hirshfeld's. A small v is a vacancy.", "notes": ["Cl_ad(-1) ended with another shape in rev-vdW-DF2 than it started with.", "At the charge +2, r²SCAN+rVV10 didn't hold a further hole at the defect.", "At the charge -2, r²SCAN+rVV10 didn't hold a further electron at the defect."], "host_values": {"lattice_constants_Å": {"HSE06": [3.543, 4.653], "r²SCAN+rVV10": [3.533, 4.606], "rev-vdW-DF2": [3.67, 4.376]}, "bonds_in_HSE06_Å": {"Ge–S": [2.4, 2.41]}, "band_gap_eV": {"HSE06": 2.46, "screened hybrid": 3.46, "r²SCAN+rVV10": 1.98, "rev-vdW-DF2": 1.65, "r²SCAN+rVV10 with spin–orbit coupling": 1.96, "G₀W₀ from r²SCAN, on HSE06's structure": 3.44}, "valence_band_from_the_vacuum_eV": {"HSE06": -5.59, "screened hybrid": -6.14, "r²SCAN+rVV10": -5.34, "rev-vdW-DF2": -5.16, "r²SCAN+rVV10 with spin–orbit coupling": -5.34}, "static_screening_length_in_r²SCAN+rVV10_Å": 34.8, "carriers_trapped_by_the_perfect_sheet": {"about": "In the same cells and methods, the sheet with no defect was searched for a pair of holes or of electrons that traps itself, from joined atoms and broken bonds, and in HSE06 for a single carrier, from a few distortions. A positive depth means that they are lower trapped than in the band, and a negative one that the state is metastable. No barrier to trapping was calculated, and none of this was checked against a measurement.", "states": [{"carriers": "an electron", "structure_in_HSE06": "No bond is made or broken. The sheet bends by 0.1 Å across the cell. The largest moment is 0.28 μB, on Ge.", "transition": "(0/-1)", "below_the_conduction_band_eV": {"HSE06": -0.33, "screened hybrid": 0.19}}, {"carriers": "two electrons", "structure_in_HSE06": "One S lies 0.87 Å outwards and 0.64 Å sideways from a site of S, with 2 Ge at 2.31 Å. From it, that site's other neighbours are 1 Ge at 3.06 Å. Of the host's atoms, these have drawn apart: Ge–S from 2.41 to 3.12 Å and Ge–S from 2.41 to 3.13 Å. The sheet bends by 0.4 Å across the cell.", "transition": "(0/-2)", "below_the_conduction_band_eV": {"HSE06": -0.29, "screened hybrid": 0.2, "r²SCAN+rVV10": -0.5}}, {"carriers": "a hole", "structure_in_HSE06": "No bond is made or broken. The sheet bends by 0.2 Å across the cell. The largest moment is 0.40 μB, on Ge.", "transition": "(+1/0)", "above_the_valence_band_eV": {"HSE06": -0.45, "screened hybrid": 0.01}}, {"carriers": "two holes", "structure_in_HSE06": "One S lies 0.40 Å outwards and 1.13 Å sideways from a site of S, with 3 Ge at 2.27, 2.50 and 2.58 Å. From it, that site's other neighbours are 1 Ge at 4.03 Å. The sheet bends by 0.5 Å across the cell.", "transition": "(+2/0)", "above_the_valence_band_eV": {"HSE06": -0.61, "screened hybrid": -0.24, "r²SCAN+rVV10": -0.97}}]}, "formation_energy_eV_per_formula_unit": {"HSE06": -0.44, "r²SCAN+rVV10": -0.32, "rev-vdW-DF2": -0.46}}, "formation_energy_when_neutral_eV": {"from Cl₂ gas": {"HSE06": -0.53, "r²SCAN+rVV10": -0.81, "rev-vdW-DF2": -0.73}}, "energy_released_as_the_free_neutral_atom_joins_the_sheet_eV": {"HSE06": 1.83, "r²SCAN+rVV10": 2.12, "rev-vdW-DF2": 2.15}, "charge_with_the_Fermi_level_at_mid_gap": {"HSE06": "-1", "screened hybrid": "-1", "r²SCAN+rVV10": "-1", "rev-vdW-DF2": "-1"}, "charges_stable_within_the_gap": {"HSE06": [1, -1], "screened hybrid": [1, -1]}, "charge_transition_levels": [{"transition": "(+1/0)", "from_the_vacuum_eV": {"HSE06": -4.44, "screened hybrid": -4.57, "r²SCAN+rVV10": -4.62, "rev-vdW-DF2": -4.71, "r²SCAN+rVV10 with spin–orbit coupling": -4.62}, "above_the_valence_band_eV": {"HSE06": 1.15, "screened hybrid": 1.57, "r²SCAN+rVV10": 0.72, "rev-vdW-DF2": 0.45, "r²SCAN+rVV10 with spin–orbit coupling": 0.72}, "below_the_conduction_band_eV": {"HSE06": 1.31, "screened hybrid": 1.89, "r²SCAN+rVV10": 1.26, "rev-vdW-DF2": 1.21, "r²SCAN+rVV10 with spin–orbit coupling": 1.24}, "notes_on_the_results": {"caution": ["In HSE06 the charge 0 is never the lowest (negative U)."]}}, {"transition": "(0/-1)", "from_the_vacuum_eV": {"HSE06": -4.59, "screened hybrid": -4.61, "r²SCAN+rVV10": -4.53, "rev-vdW-DF2": -4.56, "r²SCAN+rVV10 with spin–orbit coupling": -4.53}, "above_the_valence_band_eV": {"HSE06": 1.0, "screened hybrid": 1.54, "r²SCAN+rVV10": 0.8, "rev-vdW-DF2": 0.59, "r²SCAN+rVV10 with spin–orbit coupling": 0.8}, "below_the_conduction_band_eV": {"HSE06": 1.45, "screened hybrid": 1.93, "r²SCAN+rVV10": 1.18, "rev-vdW-DF2": 1.06, "r²SCAN+rVV10 with spin–orbit coupling": 1.15}, "notes_on_the_results": {"caution": ["In HSE06 the charge 0 is never the lowest (negative U)."]}}, {"transition": "(+1/-1)", "from_the_vacuum_eV": {"HSE06": -4.52, "screened hybrid": -4.59, "r²SCAN+rVV10": -4.57, "rev-vdW-DF2": -4.63, "r²SCAN+rVV10 with spin–orbit coupling": -4.57}, "above_the_valence_band_eV": {"HSE06": 1.08, "screened hybrid": 1.55, "r²SCAN+rVV10": 0.76, "rev-vdW-DF2": 0.52, "r²SCAN+rVV10 with spin–orbit coupling": 0.76}, "below_the_conduction_band_eV": {"HSE06": 1.38, "screened hybrid": 1.91, "r²SCAN+rVV10": 1.22, "rev-vdW-DF2": 1.13, "r²SCAN+rVV10 with spin–orbit coupling": 1.19}}], "agreement_of_the_methods": "HSE06, r²SCAN+rVV10 and rev-vdW-DF2 agree on the sign of the formation energy from the elements, and span 0.28 eV, or 35% of the largest. HSE06, screened hybrid, r²SCAN+rVV10 and rev-vdW-DF2 agree on its charge at mid-gap. From the vacuum, the 4 functionals' (+1/0) levels span 0.27 eV, or 11% of HSE06's gap. From the vacuum, the 4 functionals' (0/-1) levels span 0.08 eV, or 3% of HSE06's gap. From the vacuum, the 4 functionals' (+1/-1) levels span 0.11 eV, or 4% of HSE06's gap.", "states": [{"charge": 1, "method": "HSE06", "net_spin_μB": 0, "structure": "One Cl lies 1.59 Å beyond the sheet's outer plane of atoms, in line with a site of S on the sheet's far side along the normal, with 1 Ge at 2.13 Å.", "Bader_charges_e": ["Cl -0.51"], "one_electron_levels_in_the_gap_eV": {"HSE06": ["2.30: empty, 60% on Ge, 39% on S", "2.41: empty, 56% on Ge, 40% on S"], "r²SCAN+rVV10 with spin–orbit coupling": ["1.76 (×2): empty"]}, "charge_correction_eV": 0.65, "nearest_atoms": ["Cl 0.00 0.00 2.99", "Ge 0.00 -1.02 1.13", "S 1.82 -2.29 1.11", "S -1.82 -2.29 1.11", "S 1.80 2.53 1.16", "S -1.80 2.52 1.16"]}, {"charge": 0, "method": "HSE06", "net_spin_μB": 1, "structure": "One Cl lies 2.22 Å beyond the sheet's outer plane of atoms, in line with a site of Ge along the normal, with 1 Ge at 2.25 Å.", "largest_moments_μB": ["Ge 0.29", "S 0.25", "Cl 0.18", "S 0.06", "S 0.06"], "Bader_charges_e": ["Cl -0.57"], "one_electron_levels_in_the_gap_eV": {"HSE06": ["0.38: up, filled, 50% on S, 35% on Ge, 14% on Cl", "1.59: down, empty, 48% on S, 37% on Ge, 15% on Cl"], "r²SCAN+rVV10 with spin–orbit coupling": ["0.33: filled", "1.06: empty"]}, "nearest_atoms": ["Cl 0.00 0.00 3.47", "Ge 0.00 -0.28 1.24", "S 1.79 -1.78 1.05", "S -1.79 -1.78 1.05", "Ge 3.56 -0.10 1.27", "Ge -3.56 -0.10 1.27", "S 1.77 2.83 0.89", "S -1.77 2.83 0.89"]}, {"charge": -1, "method": "HSE06", "net_spin_μB": 0, "structure": "One Cl lies 2.63 Å beyond the sheet's outer plane of atoms, leaning from its nearest atom, with 1 Ge at 2.29 Å. Of the host's atoms, these have drawn apart: Ge–S from 2.40 to 3.22 Å. The sheet bends by 0.2 Å across the cell.", "Bader_charges_e": ["Cl -0.66"], "one_electron_levels_in_the_gap_eV": {"HSE06": ["0.16: filled, 62% on S, 36% on Ge"], "r²SCAN+rVV10 with spin–orbit coupling": ["0.17 (×2): filled"]}, "charge_correction_eV": 0.76, "nearest_atoms": ["Cl 0.00 0.00 4.08", "Ge 0.00 0.99 2.01", "S -1.83 -0.46 1.20", "S 1.83 -0.46 1.20", "Ge 0.00 -3.30 1.38"]}], "lowest_neutral_shapes_of_the_search": [{"method": "r²SCAN+rVV10, roughly, in the small cell", "above_the_lowest_eV": 0.0, "net_spin_μB": 1, "structure": "One Cl lies 2.18 Å beyond the sheet's outer plane of atoms, in line with a site of Ge along the normal, with 1 Ge at 2.24 Å."}, {"method": "r²SCAN+rVV10, roughly, in the small cell", "above_the_lowest_eV": 0.95, "net_spin_μB": 1, "structure": "One Cl lies 2.20 Å beyond the sheet's outer plane of atoms, in line with a site of S along the normal, with 1 S at 2.54 Å."}], "run_times": ["r²SCAN+rVV10 single point in our DFT code (48 atoms): 17 s on 4 vCPUs (AMD EPYC).", "r²SCAN+rVV10 rough relaxations of the search, up to eight in turn, in our DFT code, 17 runs (49 atoms): 71 to 7,956 s each on 4 vCPUs (AMD EPYC, Intel Xeon).", "relaxations with a learned potential, and not DFT (49 atoms): 11 s on one shared H100.", "relaxations with the learned potential PET-MAD, and not DFT (49 atoms): 259 s on 16 vCPUs (AMD EPYC).", "r²SCAN+rVV10 single point in our DFT code, 5 runs (100 to 101 atoms): 32 to 102 s each on 16 vCPUs (AMD EPYC, AMD EPYC 9755, Intel Xeon).", "r²SCAN+rVV10 relaxation in our DFT code, 7 runs (101 atoms): 92 to 876 s each on 16 vCPUs (AMD EPYC, Intel Xeon).", "HSE06 single point in our DFT code (100 atoms): 12 s on one H200.", "HSE06 relaxation in our DFT code, 7 runs (101 atoms): 14 to 29 s each on one H100.", "HSE06 search for a lower electronic state in our DFT code, 3 runs (101 atoms): 26 to 38 s each on one H100.", "r²SCAN+rVV10 search for a lower electronic state in our DFT code, 3 runs (101 atoms): 81 to 429 s each on 16 vCPUs (AMD EPYC, Intel Xeon).", "screened hybrid single point in our DFT code (100 atoms): 23 s on one H200.", "screened hybrid single point with a search for a lower electronic state in our DFT code, 3 runs (101 atoms): 34 to 77 s each on one H100.", "rev-vdW-DF2 single point in our DFT code (100 atoms): 49 s on 16 vCPUs (Intel Xeon).", "rev-vdW-DF2 relaxation with a search for a lower electronic state in our DFT code, 3 runs (101 atoms): 146 to 288 s each on 16 vCPUs (AMD EPYC, AMD EPYC 9755, Intel Xeon).", "r²SCAN+rVV10 spin–orbit single point in our DFT code (100 atoms): 9 s on one H200.", "r²SCAN+rVV10 spin–orbit single point with a search for a lower electronic state in our DFT code, 3 runs (101 atoms): 11 to 27 s each on one H100."]}